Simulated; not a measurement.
{"layers_of": "Si", "formula": "Si", "series": "Only the coverage changes.", "face": "NbSi₂(10-12)", "about": "Part of a network of reactions for the thermal atomic layer deposition of NbSi2 on itself. The slab was cut from the crystal at rev-vdW-DF2's lattice (a = 4.810, c = 6.607 Å), and is 7.6 Å thick, with its lowest 52% of atoms held and Si outermost. In rev-vdW-DF2 it had the lowest surface energy, by only 1 to 3%, of 24 endings of 6 low-index faces that aren't polar, each in its smallest cell, at chemical potentials midway between those of the film's equilibria with its two neighbouring solids. In rev-vdW-DF2's tests of this slab with Cl, CO and an adatom, a finer k-mesh than the energies' moved an energy of adsorption by up to 0.006 eV (0.5%), a wider cell (where the site was the same) by 0.01 eV (1.0%), and more held layers by 0.03 eV (2.5%), where the percentages are of those energies' mean size.", "method": "Plane-wave PAW DFT in our DFT code. rev-vdW-DF2 made the structures and vibrations, from starts that learned potentials proposed, and r²SCAN+rVV10, optB88-vdW and RPBE are single points on those structures. optB88-vdW is close kin to rev-vdW-DF2, so their agreement shows little. RPBE has no dispersion, so it binds large fragments too weakly, to the slab and to each other. A star marks what is adsorbed. Energies are electronic, with no zero-point energy unless they say so. PET-MAD ran with D3 dispersion. The slab is Nb27Si60, with its lowest 45 atoms held, in a cell of 1.53 nm² by 25 Å, with a dipole correction. Its k-mesh is 2×2 shifted for structures and 3×3 shifted for energies, which are extrapolated from a Gaussian smearing of 0.2 eV. Each energy had a search for lower electronic states. rev-vdW-DF2's also tested for a magnet, and the other methods have spin only where it found one. Each layer is the lowest that was found with every copy whole and touching the slab, and with no atom of the slab over about 1.8 Å from its site. It has to repeat with the cell, so an order that doesn't fit is missed. Copies may not come within bonding distance, of about 1.25 single bonds, except by metal, Si or B atoms, or as bare P. Nothing here tests a layer against breaking up, or against a compound of the film.", "known_errors": ["Against 9 binding energies of H, O and small molecules on Ru, Rh and Ir, derived from measurements, the mean absolute error was 0.33 eV (29% of the mean size) in rev-vdW-DF2, 0.49 (43%) in r²SCAN+rVV10, 0.33 (29%) in optB88-vdW and 0.29 (25%) in RPBE. In rev-vdW-DF2, all of them were too strong. RPBE's error is mostly that of NH₃ and two alkanes, which it binds too weakly or not at all. In rev-vdW-DF2, 7 differences between them of over 0.2 eV (0.61 on average) were 25% off, and 100% had the right sign. So rev-vdW-DF2 missed our pass mark (0.2 eV and 25%, with differences under 50% off and 85% right in sign). Trends between faces are barely tested. No measured case had a halogen, a precursor or a large ligand, or was on Mo or a compound.", "Against the 7 densest layers seen in vacuum on Ru and Rh, the mean absolute error was 0.10 of a layer (17% of the mean size) in rev-vdW-DF2, 0.14 (23%) in r²SCAN+rVV10, 0.10 (17%) in optB88-vdW and 0.08 (14%) in RPBE. Ours end where one more molecule binds by under 30 kT, partly at assumed temperatures, and Cl's and Br's were 56% and 31% too dense in rev-vdW-DF2, though slow sticking may limit the measured ones. Against 2 measured falls of binding with coverage on Ru, the mean absolute error was 0.18 eV (41% of the mean size) in rev-vdW-DF2, 0.15 (34%) in r²SCAN+rVV10, 0.18 (40%) in optB88-vdW and 0.07 (16%) in RPBE. So rev-vdW-DF2 met our pass mark (20% in the layers, and 0.2 eV and 50% in the falls). No measured case was of a large ligand, or on Mo or a compound.", "For 42 random fragments and faces, a search twice as long from another seed differed by 0.010 eV a copy on average over 216 counts (4% of their mean change with coverage), and 0.24 at worst, where no atom of the slab had moved by over 0.8 Å. Where one had, it was 0.037 eV a copy on average over 69 counts (11% of their mean change with coverage), and 0.23 at worst.", "In 54 random cases with no spin in the narrower cells, VASP's r²SCAN+rVV10 gave the changes in a copy's mean energy with coverage within 0.011 eV of this program's on average (2.4% of their mean size), and 0.05 eV at worst."], "search": "At each count the learned potential PET-MAD began 64 to 112 relaxations, of ordered and random arrangements and of changes to the lowest. Another learned potential also ranked the lowest, with short anneals. DFT relaxed up to 7 of each count, and a lower one may exist.", "reaction": "SiH4(g) → Si* + 2 H2(g)", "how_to_read": "A further copy's energy is the mean for those added since the row before. Structures have z from the clean slab's highest atom. Only the last listed copy vibrates, with everything else still, and it needn't be a typical one.", "clean_face_in_rev-vdW-DF2": {"sides_Å": [[14.34, 0.0], [-4.66, 10.7]], "repeats_of_its_smallest_cell": 3, "work_function_eV": 4.98, "highest_atoms_Å": "Si 5.95 6.00 -2.35; Si 2.73 2.43 -2.35; Si 9.18 9.56 -2.35; Si 8.94 4.89 -1.90; Si 5.71 1.33 -1.90; Si -2.18 8.46 -1.90; Si 10.46 1.90 -1.39; Si 2.58 9.04 -1.39; Si -0.65 5.47 -1.39; Nb 6.76 8.52 -1.57; Nb 3.54 4.95 -1.57; Nb 0.31 1.38 -1.57; Nb 6.58 3.77 -1.20; Nb 3.36 0.20 -1.20; Nb 9.81 7.34 -1.20; Nb 7.97 0.89 -0.74; Nb 0.08 8.02 -0.74; Nb 11.19 4.45 -0.74; Si 12.27 0.23 -0.66; Si 4.38 7.36 -0.66; Si 1.15 3.80 -0.66; Si 7.43 6.20 -0.40; Si 4.20 2.64 -0.40; Si -3.68 9.77 -0.40; Si 4.93 9.74 -0.03; Si 1.70 6.17 -0.03; Si 12.81 2.60 -0.03; Si 8.92 3.30 0.00; Si 1.03 10.43 0.00; Si -2.19 6.86 0.00"}, "layers": [{"copies": 1, "per_nm²": 0.7, "in_rev-vdW-DF2": {"copies_by_their_bonds": {"Si to 1 Nb and 3 Si": 1}, "bonds_to_the_slab_Å": {"Si–Nb": "2.86", "Si–Si": "2.33 to 2.52"}, "mean_bader_charge_e": 0.04, "work_function_eV": 5.04, "largest_move_of_a_slab_atom_Å": 0.59, "the_last_copy's_wavenumbers_cm-1": "202 241 292", "structure_Å": "Si 5.82 7.81 0.99"}}, {"copies": 3, "per_nm²": 2.0, "in_rev-vdW-DF2": {"copies_by_their_bonds": {"Si to 3 Nb and 3 Si": 1, "Si to 2 Nb and 2 Si": 1, "Si to 1 Nb and 3 Si": 1}, "bonds_to_the_slab_Å": {"Si–Nb": "2.64 to 2.90", "Si–Si": "2.36 to 2.92"}, "to_the_nearest_other_copy_Å": "2.38 to 3.48", "contacts_of_bonding_length_between_copies": {"Si–Si": 1}, "mean_bader_charge_e": -0.12, "work_function_eV": 4.86, "largest_move_of_a_slab_atom_Å": 1.45, "the_last_copy_is_bonded": "Si to 1 Nb and 3 Si", "the_last_copy's_wavenumbers_cm-1": "226 257 279", "structure_Å": "Si 5.33 1.82 0.15; Si 5.16 5.28 0.48; Si 3.04 4.52 1.23"}}, {"copies": 6, "per_nm²": 3.9, "in_rev-vdW-DF2": {"copies_by_their_bonds": {"Si to 3 Nb and 3 Si": 3, "Si to 2 Nb and 1 Si": 1, "Si to 1 Nb and 2 Si": 1, "Si to 2 Nb and 2 Si": 1}, "bonds_to_the_slab_Å": {"Si–Nb": "2.62 to 2.97", "Si–Si": "2.32 to 2.59"}, "to_the_nearest_other_copy_Å": "2.38 to 4.29", "contacts_of_bonding_length_between_copies": {"Si–Si": 3}, "mean_bader_charge_e": -0.21, "work_function_eV": 4.78, "largest_move_of_a_slab_atom_Å": 1.39, "the_last_copy_is_bonded": "Si to 2 Nb and 2 Si", "the_last_copy's_wavenumbers_cm-1": "190 195 223", "structure_Å": "Si 8.60 5.39 0.18; Si -2.51 8.85 0.13; Si 1.51 0.53 0.66; Si 14.81 2.62 1.12; Si 5.62 1.68 0.27; Si 7.96 7.68 0.85"}}, {"copies": 9, "per_nm²": 5.9, "in_rev-vdW-DF2": {"copies_by_their_bonds": {"Si to 1 Nb and 2 Si": 2, "Si to 1 Nb and 1 Si": 2, "Si to 3 Nb and 3 Si": 1, "Si to 2 Nb and 4 Si": 1, "Si to 2 Nb and 1 Si": 1, "Si to 2 Nb and 2 Si": 1, "Si to 1 Nb and 3 Si": 1}, "bonds_to_the_slab_Å": {"Si–Nb": "2.58 to 3.07", "Si–Si": "2.32 to 2.78"}, "to_the_nearest_other_copy_Å": "2.33 to 2.57", "contacts_of_bonding_length_between_copies": {"Si–Si": 7}, "mean_bader_charge_e": -0.08, "work_function_eV": 4.74, "largest_move_of_a_slab_atom_Å": 1.31, "the_last_copy_is_bonded": "Si to 1 Nb and 1 Si", "the_last_copy's_wavenumbers_cm-1": "208 274 306", "structure_Å": "Si -2.48 8.80 0.14; Si 10.57 1.97 0.61; Si 7.24 4.79 1.57; Si 6.86 0.55 1.93; Si 1.55 0.48 0.66; Si 6.30 2.64 1.07; Si 0.72 2.62 1.23; Si 2.69 4.24 1.02; Si 4.60 11.04 1.84"}}, {"copies": 12, "per_nm²": 7.8, "in_rev-vdW-DF2": {"copies_by_their_bonds": {"Si to 1 Nb and 1 Si": 3, "Si to 2 Nb and 1 Si": 3, "Si to 1 Nb and 3 Si": 3, "Si to 2 Nb and 2 Si": 3}, "bonds_to_the_slab_Å": {"Si–Nb": "2.57 to 3.02", "Si–Si": "2.26 to 2.64"}, "to_the_nearest_other_copy_Å": "2.30 to 2.52", "contacts_of_bonding_length_between_copies": {"Si–Si": 12}, "mean_bader_charge_e": -0.09, "work_function_eV": 4.78, "largest_move_of_a_slab_atom_Å": 0.36, "the_last_copy_is_bonded": "Si to 2 Nb and 2 Si", "the_last_copy's_wavenumbers_cm-1": "234 252 335", "structure_Å": "Si 8.59 6.90 1.67; Si 5.36 3.33 1.67; Si 2.13 -0.23 1.67; Si 7.38 2.31 1.27; Si -0.50 9.45 1.27; Si 10.61 5.88 1.27; Si 5.79 7.81 1.04; Si 2.56 4.24 1.04; Si 13.67 0.68 1.04; Si 5.19 5.41 0.55; Si 1.97 1.84 0.55; Si 8.42 8.98 0.55"}}, {"copies": 15, "per_nm²": 9.8, "in_rev-vdW-DF2": {"copies_by_their_bonds": {"Si to 1 Nb and 1 Si": 6, "Si to 1 Nb and 2 Si": 4, "Si to 2 Nb and 3 Si": 2, "Si to 2 Nb and 1 Si": 1, "Si to 2 Nb and 2 Si": 1, "Si to 1 Nb and 3 Si": 1}, "bonds_to_the_slab_Å": {"Si–Nb": "2.58 to 3.24", "Si–Si": "2.33 to 2.93"}, "to_the_nearest_other_copy_Å": "2.32 to 2.56", "contacts_of_bonding_length_between_copies": {"Si–Si": 16}, "mean_bader_charge_e": -0.04, "work_function_eV": 4.77, "largest_move_of_a_slab_atom_Å": 0.74, "the_last_copy_is_bonded": "Si to 1 Nb and 3 Si", "the_last_copy's_wavenumbers_cm-1": "191 267 340", "structure_Å": "Si 0.43 2.46 1.40; Si 1.14 6.87 1.85; Si -1.13 7.61 1.94; Si 9.32 6.16 1.02; Si 9.54 4.09 2.12; Si 13.91 0.22 1.08; Si 5.24 5.12 0.75; Si 4.12 1.22 1.64; Si -1.47 9.74 1.09; Si 6.68 1.24 1.61; Si 7.02 3.59 1.47; Si 8.36 8.57 0.72; Si 3.74 10.29 1.93; Si 6.02 7.65 1.18; Si 2.48 8.54 0.85"}}, {"copies": 18, "per_nm²": 11.7, "in_rev-vdW-DF2": {"copies_by_their_bonds": {"Si to 1 Nb and 1 Si": 6, "Si to 1 Nb and 2 Si": 3, "Si to 1 Si": 2, "Si to 2 Nb and 2 Si": 1, "Si to 1 Nb and 3 Si": 1, "Si to 3 Si": 1, "Si to 2 Nb and 1 Si": 1, "Si to 2 Nb and 3 Si": 1, "Si to 1 Nb and 4 Si": 1, "Si to 2 Si": 1}, "bonds_to_the_slab_Å": {"Si–Nb": "2.54 to 3.14", "Si–Si": "2.36 to 2.83"}, "to_the_nearest_other_copy_Å": "2.33 to 2.56", "contacts_of_bonding_length_between_copies": {"Si–Si": 20}, "mean_bader_charge_e": -0.05, "work_function_eV": 4.7, "largest_move_of_a_slab_atom_Å": 0.77, "the_last_copy_is_bonded": "Si to 1 Si", "the_last_copy's_wavenumbers_cm-1": "135 242 299", "structure_Å": "Si 3.93 1.24 1.46; Si 6.50 2.65 1.08; Si 2.90 3.64 1.32; Si -0.49 0.55 0.94; Si 6.68 4.99 1.58; Si 0.53 4.36 1.72; Si -1.71 9.70 1.13; Si -0.63 2.34 2.63; Si 4.39 5.57 1.04; Si 1.45 8.05 1.46; Si 13.05 -2.03 0.74; Si 10.34 1.22 0.75; Si 3.83 7.92 1.69; Si -2.80 3.03 1.77; Si -0.89 7.66 2.07; Si 10.01 6.78 1.36; Si 9.73 4.49 1.89; Si 1.62 11.30 2.22"}}, {"per_nm²": 13.7, "in_rev-vdW-DF2": {"copies_by_their_bonds": {"Si to 1 Nb and 1 Si": 9, "Si to 1 Si": 4, "Si to 2 Nb and 2 Si": 2, "Si to 1 Nb and 3 Si": 2, "Si to 1 Nb and 2 Si": 2, "Si to 2 Nb and 1 Si": 1, "Si to 2 Si": 1}, "bonds_to_the_slab_Å": {"Si–Nb": "2.61 to 3.17", "Si–Si": "2.38 to 2.92"}, "to_the_nearest_other_copy_Å": "2.34 to 2.55", "contacts_of_bonding_length_between_copies": {"Si–Si": 29}, "mean_bader_charge_e": -0.04, "work_function_eV": 4.68, "largest_move_of_a_slab_atom_Å": 0.61, "the_last_copy_is_bonded": "Si to 1 Nb and 3 Si", "the_last_copy's_wavenumbers_cm-1": "171 202 325", "structure_Å": "Si 8.88 6.27 1.50; Si -1.54 9.76 1.14; Si -0.98 7.67 2.03; Si 1.58 1.94 0.85; Si 3.80 1.34 1.61; Si 6.02 7.65 1.01; Si 12.82 1.74 2.78; Si 10.08 4.19 1.91; Si 6.80 4.79 1.34; Si 5.31 9.15 2.78; Si 10.78 0.64 2.18; Si 12.62 4.02 1.77; Si 1.46 7.87 1.60; Si 4.37 5.61 0.92; Si 2.03 11.50 1.93; Si 0.79 4.19 1.67; Si 3.26 9.52 1.64; Si 2.46 5.82 2.53; Si 8.80 1.93 1.90; Si 8.49 8.69 0.77; Si 13.98 0.35 1.17"}}, {"per_nm²": 15.6, "in_rev-vdW-DF2": {"copies_by_their_bonds": {"Si to 1 Nb and 1 Si": 9, "Si to 1 Si": 5, "Si to 1 Nb and 3 Si": 3, "Si to 2 Nb and 1 Si": 2, "Si to 2 Nb and 2 Si": 2, "Si to 2 Nb and 4 Si": 1, "Si to 1 Nb and 2 Si": 1, "Si to 2 Si": 1}, "bonds_to_the_slab_Å": {"Si–Nb": "2.60 to 3.20", "Si–Si": "2.33 to 2.90"}, "to_the_nearest_other_copy_Å": "2.33 to 2.73", "contacts_of_bonding_length_between_copies": {"Si–Si": 39}, "mean_bader_charge_e": -0.04, "work_function_eV": 4.73, "largest_move_of_a_slab_atom_Å": 0.74, "the_last_copy_is_bonded": "Si to 1 Nb and 1 Si", "the_last_copy's_wavenumbers_cm-1": "214 292 362", "structure_Å": "Si 8.30 1.71 2.31; Si -2.21 4.27 1.88; Si 10.57 1.62 0.81; Si -1.74 6.34 2.90; Si 10.82 7.70 1.90; Si -0.60 2.42 2.55; Si 6.23 2.40 1.19; Si 6.69 6.30 2.46; Si 7.47 -0.54 1.83; Si 0.32 6.90 1.86; Si 5.45 4.82 0.94; Si 13.92 0.46 1.10; Si 8.30 8.93 0.62; Si 6.07 8.22 1.25; Si 1.49 2.43 1.21; Si 3.86 1.53 1.42; Si 0.62 9.20 2.13; Si 3.06 4.33 1.15; Si 3.61 7.92 1.64; Si -3.41 9.96 2.58; Si 2.43 6.08 2.69; Si -1.43 9.92 1.28; Si 9.78 4.14 1.94; Si 8.95 6.33 1.62"}}], "denser_layers": "With 28 copies DFT's relaxations left no such layer: a copy rose out of contact with the slab (3 starts). So the last row is where the search ended, and a real layer may saturate before or after it.", "lower_structures": ["In rev-vdW-DF2, with 24 in the cell, a start in which a copy rose out of contact with the slab ended 0.68 eV a cell lower, so that layer is at best metastable."], "doubts": ["Some of these results are doubtful; see the notes after them."], "notes_on_the_results": {"doubts": ["With 3, 6, 9 in the cell, atoms of the slab move by up to 1.4 Å, which the listed structures don't show. So those energies include a lifting of atoms or a rebuilding of the face, which wasn't searched for itself. They can lie several eV a cell above the lowest, so no further copy's energy is listed between such a row and the next."]}, "run_times": ["a search for a fragment's layers with the learned potential PET-MAD (120 atoms): 4,608 s on 16 vCPUs (AMD EPYC).", "anneals by molecular dynamics, and relaxations with a learned potential, and not DFT, 10 runs (88 to 115 atoms): 87 to 121 s each on one shared H100.", "relaxations with a learned potential, and not DFT, 10 runs (88 to 115 atoms): 1 to 2 s each on one shared H100.", "rev-vdW-DF2 relaxation of a slab in our DFT code, 45 runs (87 to 115 atoms): 33 to 147 s each on 16 vCPUs (AMD EPYC).", "rev-vdW-DF2 single point on a slab in our DFT code, with a search for lower electronic states, 11 runs (87 to 111 atoms): 16 to 254 s each on 16 vCPUs (AMD EPYC).", "r²SCAN+rVV10 single point on a slab in our DFT code, with a search for lower electronic states, 10 runs (87 to 111 atoms): 89 to 206 s each on 16 vCPUs (AMD EPYC).", "optB88-vdW single point on a slab in our DFT code, with a search for lower electronic states, 10 runs (87 to 111 atoms): 34 to 65 s each on 16 vCPUs (AMD EPYC).", "RPBE single point on a slab in our DFT code, with a search for lower electronic states, 10 runs (87 to 111 atoms): 24 to 43 s each on 16 vCPUs (AMD EPYC).", "rev-vdW-DF2 force constants of an adsorbate by finite differences in our DFT code, 9 runs (88 to 111 atoms): 61 to 88 s each on 16 vCPUs (AMD EPYC)."]}